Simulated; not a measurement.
{"formula": "Sc2PtCuGa4", "space_group": "Amm2", "property": "surface energy and work function", "of": {"face": "(1 0 2)", "terminations": ["Sc, with 2 Ga at 0.84 Å beneath it as cut", "Sc, with Ga at 0.77 Å beneath it as cut"]}, "method": {"name": "r²SCAN on a slab", "program": "dft", "known_error": "In our r²SCAN tests, work functions were 0.2 eV too low on average and up to 0.7 (37 faces of 16 crystals), and five elements' mean surface energies within 21% of measurement; compounds' are untested."}, "notes": ["The surface stress is rough: in our test on one face of a metal, it went from 0.8 to 1.9 N/m with the mesh and the thickness.", "The cut breaks 23.8 Sc–Ga (2.85 to 3.10 Å), 5.9 Sc–Cu (2.96 Å), 5.9 Sc–Pt (2.95 Å), 3.0 Cu–Ga (2.50 Å), 3.0 Ga–Ga (2.58 Å), 3.0 Pt–Ga (2.55 Å) and 3.0 Sc–Sc (3.59 Å) bonds per nm², for the two new faces together.", "The slab's two sides differ, so its energy and stress are their means, and any pair of numbers is in the order of the terminations.", "The slab is bare and stoichiometric. A learned potential (PET-OMat) chose its cut and starting positions, from which r²SCAN relaxed it, with its middle held. A reconstruction may have been missed, and no other thickness was tried.", "The values leave out spin–orbit coupling."], "structure": {"cell": {"a": 6.433, "b": 4.174, "c": 9.735}, "sites": [["Sc", "2a", 0, 0, 0], ["Sc", "2b", 0.5, 0, 0.1639], ["Pt", "2a", 0, 0, 0.2863], ["Cu", "2b", 0.5, 0, 0.8799], ["Ga", "4c", 0.2068, 0, 0.712], ["Ga", "4c", 0.3045, 0, 0.4547]], "relaxed_in": "r²SCAN", "starting_structure": "a calculated one from the Open Quantum Materials Database", "slab": {"atoms": 24, "thickness_A": 11.6, "surface_cell": {"a": 4.17, "b": 8.33, "gamma": 75.5}}}, "values": {"mean_surface_energy_J_per_m2": 1.44, "work_function_eV": [3.79, 3.88], "mean_tensile_surface_stress_averaged_over_directions_N_per_m": 1.9, "outer_atoms_move_out_from_slab_middle_A": [{"Sc": -0.23}, {"Sc": -0.2}]}, "ground_state": {"method": "r²SCAN", "program": "dft", "energy_above_hull_meV_per_atom": 10, "magnetic_order": "none"}, "notes_on_the_results": {"notes": ["Another cut of this face gives 1.54 J/m², as the mean of its two sides."]}, "run_times": {"this_property": ["The learned potential PET-OMat, first guess at the structure, which DFT may not use (8 atoms): 7 s on 4 vCPUs (Intel Xeon).", "The learned potential PET-OMat, screening and relaxations of candidate slabs, 3 runs (at most 112 atoms): from 38 s (1 face) to 4.8 min (13 faces) on 16 vCPUs, summing to 6.2 min.", "r²SCAN relaxation in a fixed cell, 6 runs (cell with vacuum): from 30 s (24 atoms, 54 k-points, 5 steps) to 3.4 min (48 atoms, 25 k-points, 5 steps) on 16 vCPUs (Intel Xeon), summing to 8.0 min.", "r²SCAN single point, 11 runs: from 20 s (8 atoms, 1,638 k-points) to 3.5 min (48 atoms, 49 k-points, cell with vacuum) on 16 vCPUs, summing to 14 min.", "Together these used 7.6 vCPU-hours.", "These runs were for 6 cuts of its faces together."]}}